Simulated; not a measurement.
{"material": "Ni on diamond(110)", "family": "contacts to diamond", "design": {"semiconductor": "diamond", "face": "(110)", "contact": "Ni", "termination": null}, "name": "Ni on diamond(110)", "semiconductor": "diamond", "semiconductor_face": "(110)", "contact": "Ni", "contact_structure": "fcc", "contact_space_group": "Fm-3m", "spin": "collinear, started from parallel moments", "terminating_element": null, "segregated_element": null, "method": "Periodic cells of alternating semiconductor and contact, each with two interfaces and its own orientation of the contact, which takes the strain. The learned potential PET-MAD chose each cell's endings and arrangement. Our DFT code then relaxed all but the semiconductor's middle in r²SCAN (PAW, 480 eV). A barrier joins r²SCAN's Fermi level to the bulk's HSE06 band edges through the electrostatic potential in that middle, with spin–orbit coupling in the valence edge. It and the interface energy are means of the cell's two interfaces. The interface energy is against the bulk semiconductor and the strained contact, whose strain energy is r²SCAN's, at the chemical potentials given, which are in the middle of any range that is left free, and against the pure element for any added atoms. What any stress in that crystal adds to their difference is taken out. The comparison with measurements doesn't test that strain energy. The interface energy with no reservoir has each cell at the potentials that favour it least, of those that the two crystals allow. A relaxation has settled once its forces are under 0.12 eV/Å and the next step promises under 0.03 eV, or once they are under 0.35 eV/Å and two steps have gained under 0.03 eV.", "check_against_measurements": {"summary": "This method failed its comparison with measurements on such contacts. Against published hole barriers of 38 contacts on bare or terminated diamond, it was 0.62 eV off (root mean square), and 0.31 eV too high on average. The difference between two contacts or terminations was 0.66 eV off, which ties with the 0.67 eV of predicting none. Compounds and interface energies are unchecked. That comparison came before terminated faces were made to keep their order, and a rerun of most of those cases was no better. The calculated gap is 5.30 eV, against a measured 5.47 (as quoted by Baumann and Nemanich, Journal of Applied Physics 83, 2072, 1998). So these values are this method's, and aren't known to be a real contact's.", "properties": {}}, "notes": ["every interface is clean and at 0 K; the search lets the outer 3 to 4 Å of each crystal mix, which for a reactive metal can take up most or all of the contact, as that may be only 11 Å thick", "the search is short and can miss the lowest arrangement, and the barriers have no image lowering or band bending", "the k-mesh is shifted to leave out the zone's centre, so states at a band's very edge aren't sampled; a negative barrier means that the Fermi level lies in the band, and its size is rough", "VASP supplied the band edges' small steps from the k-mesh to the true extrema, and the spin–orbit shift"], "electron_barrier_eV": 4.16, "hole_barrier_eV": 1.14, "hse06_band_gap_eV": 5.3, "interface_energy_J_per_m2": 3.7, "interface_energy_with_no_reservoir_J_per_m2": 3.7, "values_are": "means over the cells", "cells_without_a_result": 0, "barrier_standard_error_eV": 0.1, "barrier_standard_error_is": "from the 0.14 eV by which such a contact's cells usually scatter", "chemical_potentials_against_the_elements_eV": {"C": 0.0, "Ni": 0.0}, "cells": [{"contact_face": "(110)", "contact_strains_percent": [2.4, 2.4], "area_angstrom2": 26.9, "formula": "C78Ni33", "electron_barrier_eV": 4.25, "hole_barrier_eV": 1.05, "interface_energy_J_per_m2": 3.55, "k_mesh": [6, 4, 1], "largest_force_eV_per_angstrom": 0.234, "relaxation_settled": true, "thickest_mixed_layer_angstrom": 0.0, "contact_atoms": 33, "contact_atoms_over_3.6_angstrom_from_the_semiconductors": 15, "structure_from_the_learned_potential": {"lattice_angstrom": [[2.518, 3.561, 0.0], [-5.035, 3.561, 0.0], [2.506, 0.634, 29.606]], "species": ["Ni", "Ni", "Ni", "Ni", "Ni", "Ni", "Ni", "Ni", "Ni", "C", "C", "C", "C", "C", "C", "C", "C", "C", "C", "C", "C", "C", "C", "C", "C", "C", "C", "C", "C", "C", "C", "C", "C", "C", "C", "C", "C", "C", "C", "C", "C", "C", "C", "C", "C", "C", "C", "C", "C", "C", "C", "C", "C", "C", "C", "C", "C", "C", "C", "C", "C", "C", "C", "C", "C", "C", "C", "C", "C", "C", "C", "C", "C", "C", "C", "C", "C", "C", "C", "C", "C", "C", "C", "C", "C", "C", "C", "Ni", "Ni", "Ni", "Ni", "Ni", "Ni", "Ni", "Ni", "Ni", "Ni", "Ni", "Ni", "Ni", "Ni", "Ni", "Ni", "Ni", "Ni", "Ni", "Ni", "Ni", "Ni", "Ni", "Ni"], "cartesian_positions_angstrom": [[-3.784, 4.586, -11.212], [-1.266, 4.586, -11.212], [-1.266, 1.026, -11.212], [-2.527, 2.774, -9.956], [-2.527, 6.335, -9.957], [-0.009, 2.774, -9.956], [-3.787, 4.558, -8.678], [-1.27, 4.557, -8.68], [-1.269, 0.997, -8.678], [-2.528, 3.352, -8.21], [-2.527, 6.914, -8.213], [-0.01, 3.354, -8.211], [-2.523, 6.205, -6.912], [-2.526, 2.638, -6.909], [-0.01, 2.641, -6.911], [1.251, 1.791, -6.884], [-1.267, 1.785, -6.881], [-1.269, 5.346, -6.887], [-1.266, 4.442, -5.672], [-3.782, 4.446, -5.675], [1.25, 4.439, -5.67], [-0.006, 3.564, -5.665], [-0.005, 0.007, -5.663], [-2.526, 3.564, -5.663], [-0.004, 2.664, -4.409], [-2.52, 2.667, -4.409], [-1.264, 1.778, -4.403], [-1.262, 5.34, -4.398], [1.258, 1.781, -4.403], [-2.52, 6.23, -4.404], [-2.518, 3.561, -3.147], [-1.259, 4.451, -3.147], [-2.518, 7.121, -3.147], [-3.777, 4.451, -3.147], [0.0, 3.561, -3.147], [-1.259, 0.89, -3.147], [-1.259, 5.341, -1.888], [-2.518, 2.67, -1.888], [-3.777, 5.341, -1.888], [-2.518, 6.231, -1.888], [-1.259, 1.78, -1.888], [0.0, 2.67, -1.888], [-2.518, 3.561, -0.629], [-1.259, 4.451, -0.629], [-2.518, 7.121, -0.629], [-3.777, 4.451, -0.629], [0.0, 3.561, -0.629], [1.259, 4.451, -0.629], [-1.259, 5.341, 0.629], [-2.518, 2.67, 0.629], [-3.777, 5.341, 0.629], [-2.518, 6.231, 0.629], [-1.259, 1.78, 0.629], [0.0, 2.67, 0.629], [-2.518, 3.561, 1.888], [-1.259, 4.451, 1.888], [-2.518, 7.121, 1.888], [-3.777, 4.451, 1.888], [0.0, 3.561, 1.888], [1.259, 4.451, 1.888], [-1.259, 5.341, 3.147], [-2.518, 2.67, 3.147], [-3.777, 5.341, 3.147], [-2.518, 6.231, 3.147], [-1.259, 1.78, 3.147], [0.0, 2.67, 3.147], [1.259, 4.454, 4.4], [-3.776, 4.45, 4.398], [-1.258, 4.453, 4.402], [0.0, 0.003, 4.408], [0.001, 3.568, 4.407], [-2.516, 3.564, 4.409], [0.003, 2.669, 5.661], [-2.514, 6.227, 5.667], [-2.517, 2.665, 5.665], [1.26, 1.788, 5.669], [-1.254, 1.791, 5.67], [-1.257, 5.347, 5.671], [-1.256, 4.437, 6.883], [-3.776, 4.44, 6.883], [1.263, 4.447, 6.884], [0.008, 3.589, 6.908], [-2.517, 3.586, 6.911], [0.0, 0.027, 6.912], [-0.002, 2.875, 8.206], [-2.52, 2.874, 8.208], [-2.519, 6.435, 8.208], [-3.779, 5.235, 8.677], [-1.261, 5.234, 8.677], [-1.261, 1.674, 8.678], [-0.002, 3.455, 9.952], [-2.52, 3.455, 9.952], [-2.519, 7.015, 9.952], [-3.781, 5.204, 11.209], [-1.263, 5.204, 11.209], [-1.263, 1.643, 11.209], [-2.526, 6.99, 12.385], [-2.526, 3.429, 12.384], [-0.008, 3.429, 12.384], [-3.788, 5.213, 13.601], [-1.271, 5.213, 13.601], [-1.271, 1.652, 13.601], [-2.532, 6.992, 14.802], [-2.532, 3.432, 14.802], [-0.015, 3.432, 14.802], [-3.792, 5.212, 16.001], [-1.275, 5.212, 16.001], [-1.275, 1.651, 16.001], [-2.534, 6.995, 17.217], [-2.534, 3.434, 17.217], [-0.017, 3.434, 17.217]]}, "structure_relaxed_in_r2scan": {"lattice_angstrom": [[2.518, 3.561, 0.0], [-5.035, 3.561, 0.0], [2.514, 0.531, 29.719]], "species": ["Ni", "Ni", "Ni", "Ni", "Ni", "Ni", "Ni", "Ni", "Ni", "C", "C", "C", "C", "C", "C", "C", "C", "C", "C", "C", "C", "C", "C", "C", "C", "C", "C", "C", "C", "C", "C", "C", "C", "C", "C", "C", "C", "C", "C", "C", "C", "C", "C", "C", "C", "C", "C", "C", "C", "C", "C", "C", "C", "C", "C", "C", "C", "C", "C", "C", "C", "C", "C", "C", "C", "C", "C", "C", "C", "C", "C", "C", "C", "C", "C", "C", "C", "C", "C", "C", "C", "C", "C", "C", "C", "C", "C", "Ni", "Ni", "Ni", "Ni", "Ni", "Ni", "Ni", "Ni", "Ni", "Ni", "Ni", "Ni", "Ni", "Ni", "Ni", "Ni", "Ni", "Ni", "Ni", "Ni", "Ni", "Ni", "Ni", "Ni"], "cartesian_positions_angstrom": [[-3.781, 4.655, -11.232], [-1.263, 4.655, -11.232], [-1.263, 1.094, -11.232], [-2.518, 2.838, -9.992], [-2.518, 6.399, -9.991], [-0.001, 2.838, -9.992], [-3.773, 4.608, -8.703], [-1.255, 4.608, -8.704], [-1.255, 1.048, -8.703], [-2.514, 3.4, -8.209], [-2.514, 6.959, -8.207], [0.003, 3.4, -8.209], [-2.513, 6.209, -6.92], [-2.516, 2.652, -6.923], [0.001, 2.653, -6.923], [1.26, 1.794, -6.887], [-1.259, 1.793, -6.885], [-1.255, 5.352, -6.888], [-1.261, 4.445, -5.679], [-3.778, 4.448, -5.677], [1.261, 4.444, -5.677], [-0.001, 3.566, -5.657], [0.002, 0.004, -5.66], [-2.522, 3.566, -5.662], [-0.0, 2.667, -4.408], [-2.516, 2.669, -4.409], [-1.259, 1.78, -4.4], [-1.259, 5.344, -4.406], [1.258, 1.783, -4.401], [-2.518, 6.231, -4.406], [-2.518, 3.561, -3.147], [-1.259, 4.451, -3.147], [-2.518, 7.121, -3.147], [-3.777, 4.451, -3.147], [0.0, 3.561, -3.147], [-1.259, 0.89, -3.147], [-1.259, 5.341, -1.888], [-2.518, 2.67, -1.888], [-3.777, 5.341, -1.888], [-2.518, 6.231, -1.888], [-1.259, 1.78, -1.888], [0.0, 2.67, -1.888], [-2.518, 3.561, -0.629], [-1.259, 4.451, -0.629], [-2.518, 7.121, -0.629], [-3.777, 4.451, -0.629], [0.0, 3.561, -0.629], [1.259, 4.451, -0.629], [-1.259, 5.341, 0.629], [-2.518, 2.67, 0.629], [-3.777, 5.341, 0.629], [-2.518, 6.231, 0.629], [-1.259, 1.78, 0.629], [0.0, 2.67, 0.629], [-2.518, 3.561, 1.888], [-1.259, 4.451, 1.888], [-2.518, 7.121, 1.888], [-3.777, 4.451, 1.888], [0.0, 3.561, 1.888], [1.259, 4.451, 1.888], [-1.259, 5.341, 3.147], [-2.518, 2.67, 3.147], [-3.777, 5.341, 3.147], [-2.518, 6.231, 3.147], [-1.259, 1.78, 3.147], [0.0, 2.67, 3.147], [1.264, 4.451, 4.404], [-3.776, 4.45, 4.402], [-1.255, 4.452, 4.403], [0.003, 0.004, 4.408], [0.004, 3.567, 4.409], [-2.517, 3.569, 4.408], [0.0, 2.67, 5.66], [-2.517, 6.228, 5.658], [-2.517, 2.671, 5.659], [1.258, 1.791, 5.673], [-1.26, 1.794, 5.673], [-1.258, 5.352, 5.678], [-1.259, 4.443, 6.886], [-3.775, 4.442, 6.883], [1.259, 4.444, 6.88], [-0.002, 3.585, 6.922], [-2.518, 3.584, 6.921], [-0.0, 0.025, 6.917], [0.005, 2.838, 8.207], [-2.512, 2.838, 8.207], [-2.512, 6.4, 8.205], [-3.771, 5.191, 8.7], [-1.254, 5.191, 8.702], [-1.254, 1.63, 8.7], [0.005, 3.403, 9.988], [-2.513, 3.403, 9.988], [-2.513, 6.964, 9.988], [-3.773, 5.151, 11.228], [-1.255, 5.151, 11.228], [-1.255, 1.59, 11.228], [-2.519, 6.942, 12.419], [-2.519, 3.382, 12.42], [-0.002, 3.382, 12.42], [-3.78, 5.17, 13.649], [-1.262, 5.17, 13.649], [-1.262, 1.609, 13.649], [-2.522, 6.951, 14.857], [-2.522, 3.39, 14.857], [-0.004, 3.39, 14.857], [-3.781, 5.171, 16.065], [-1.264, 5.171, 16.065], [-1.264, 1.611, 16.065], [-2.523, 6.958, 17.295], [-2.523, 3.397, 17.295], [-0.005, 3.397, 17.295]]}}, {"contact_face": "(111)", "contact_strains_percent": [2.4, 0.3], "area_angstrom2": 53.8, "formula": "C144Ni70", "electron_barrier_eV": 4.07, "hole_barrier_eV": 1.23, "interface_energy_J_per_m2": 3.85, "k_mesh": [6, 2, 1], "largest_force_eV_per_angstrom": 0.325, "relaxation_settled": true, "thickest_mixed_layer_angstrom": 0.0, "contact_atoms": 70, "contact_atoms_over_3.6_angstrom_from_the_semiconductors": 50, "structure_from_the_learned_potential": {"lattice_angstrom": [[2.518, 3.561, 0.0], [-10.071, 7.121, 0.0], [0.507, -2.311, 29.153]], "species": ["Ni", "Ni", "Ni", "Ni", "Ni", "Ni", "Ni", "Ni", "Ni", "Ni", "Ni", "Ni", "Ni", "Ni", "Ni", "Ni", "Ni", "Ni", "Ni", "Ni", "C", "C", "C", "C", "C", "C", "C", "C", "C", "C", "C", "C", "C", "C", "C", "C", "C", "C", "C", "C", "C", "C", "C", "C", "C", "C", "C", "C", "C", "C", "C", "C", "C", "C", "C", "C", "C", "C", "C", "C", "C", "C", "C", "C", "C", "C", "C", "C", "C", "C", "C", "C", "C", "C", "C", "C", "C", "C", "C", "C", "C", "C", "C", "C", "C", "C", "C", "C", "C", "C", "C", "C", "C", "C", "C", "C", "C", "C", "C", "C", "C", "C", "C", "C", "C", "C", "C", "C", "C", "C", "C", "C", "C", "C", "C", "C", "C", "C", "C", "C", "C", "C", "C", "C", "C", "C", "C", "C", "C", "C", "C", "C", "C", "C", "C", "C", "C", "C", "C", "C", "C", "C", "C", "C", "C", "C", "C", "C", "C", "C", "C", "C", "C", "C", "C", "C", "C", "C", "C", "C", "C", "C", "C", "C", "Ni", "Ni", "Ni", "Ni", "Ni", "Ni", "Ni", "Ni", "Ni", "Ni", "Ni", "Ni", "Ni", "Ni", "Ni", "Ni", "Ni", "Ni", "Ni", "Ni", "Ni", "Ni", "Ni", "Ni", "Ni", "Ni", "Ni", "Ni", "Ni", "Ni", "Ni", "Ni", "Ni", "Ni", "Ni", "Ni", "Ni", "Ni", "Ni", "Ni", "Ni", "Ni", "Ni", "Ni", "Ni", "Ni", "Ni", "Ni", "Ni", "Ni"], "cartesian_positions_angstrom": [[-5.288, 4.64, -10.683], [1.019, 2.89, -10.647], [-9.338, 7.496, -10.615], [-3.027, 5.685, -10.641], [-7.027, 8.577, -10.599], [-1.043, 4.283, -10.621], [-3.28, 3.233, -10.616], [-5.047, 7.162, -10.612], [-1.281, 1.788, -10.602], [-7.28, 6.121, -10.597], [-8.528, 8.653, -8.7], [-4.456, 5.838, -8.704], [-0.364, 2.988, -8.69], [-0.276, 5.393, -8.664], [-6.635, 4.769, -8.676], [-2.262, 6.867, -8.67], [-8.701, 6.246, -8.624], [1.816, 4.082, -8.44], [-6.439, 7.364, -8.356], [-2.492, 4.252, -8.339], [-2.503, 2.657, -6.9], [-7.545, 6.193, -6.885], [-6.314, 8.913, -6.888], [-1.236, 1.795, -6.89], [-7.57, 9.784, -6.899], [-3.75, 5.379, -6.888], [-1.262, 5.374, -6.888], [-6.31, 5.352, -6.874], [-5.058, 6.16, -6.878], [-2.504, 6.209, -6.869], [1.26, 1.837, -6.847], [0.004, 2.625, -6.852], [-5.039, 7.123, -5.675], [-6.301, 7.994, -5.661], [-7.56, 7.129, -5.669], [-8.807, 7.995, -5.661], [-1.25, 4.438, -5.668], [-3.772, 4.432, -5.672], [-3.786, 7.989, -5.666], [-2.509, 3.567, -5.658], [0.001, 3.573, -5.66], [0.006, 0.014, -5.669], [1.264, 4.435, -5.658], [-5.034, 3.576, -5.662], [-5.032, 6.223, -4.401], [-6.291, 8.906, -4.404], [-1.26, 1.779, -4.401], [-7.552, 6.227, -4.405], [-3.768, 5.345, -4.408], [-1.262, 5.347, -4.407], [1.259, 1.786, -4.404], [-7.55, 9.79, -4.408], [-2.516, 2.658, -4.4], [-6.293, 5.339, -4.406], [-2.516, 6.233, -4.396], [-0.003, 2.663, -4.398], [-7.553, 7.121, -3.147], [-6.294, 8.011, -3.147], [-2.518, 7.121, -3.147], [-3.777, 4.451, -3.147], [-5.036, 7.121, -3.147], [-3.777, 8.011, -3.147], [-2.518, 3.561, -3.147], [-1.259, 4.451, -3.147], [-7.553, 10.682, -3.147], [-8.812, 8.011, -3.147], [0.0, 3.561, -3.147], [-1.259, 0.89, -3.147], [-6.294, 8.902, -1.888], [-7.553, 6.231, -1.888], [-3.777, 5.341, -1.888], [-2.518, 6.231, -1.888], [-6.294, 5.341, -1.888], [-5.036, 6.231, -1.888], [-1.259, 5.341, -1.888], [-2.518, 2.67, -1.888], [-8.812, 8.902, -1.888], [-7.553, 9.792, -1.888], [-1.259, 1.78, -1.888], [0.0, 2.67, -1.888], [-7.553, 7.121, -0.629], [-6.294, 8.011, -0.629], [-2.518, 7.121, -0.629], [-3.777, 4.451, -0.629], [-5.036, 7.121, -0.629], [-3.777, 8.011, -0.629], [-2.518, 3.561, -0.629], [-1.259, 4.451, -0.629], [-7.553, 10.682, -0.629], [-8.812, 8.011, -0.629], [0.0, 3.561, -0.629], [1.259, 4.451, -0.629], [-6.294, 8.902, 0.629], [-7.553, 6.231, 0.629], [-3.777, 5.341, 0.629], [-2.518, 6.231, 0.629], [-6.294, 5.341, 0.629], [-5.036, 6.231, 0.629], [-1.259, 5.341, 0.629], [-2.518, 2.67, 0.629], [-8.812, 8.902, 0.629], [-7.553, 9.792, 0.629], [-1.259, 1.78, 0.629], [0.0, 2.67, 0.629], [-7.553, 7.121, 1.888], [-6.294, 8.011, 1.888], [-2.518, 7.121, 1.888], [-3.777, 4.451, 1.888], [-5.036, 7.121, 1.888], [-3.777, 8.011, 1.888], [-2.518, 3.561, 1.888], [-1.259, 4.451, 1.888], [-7.553, 10.682, 1.888], [-8.812, 8.011, 1.888], [0.0, 3.561, 1.888], [1.259, 4.451, 1.888], [-6.294, 8.902, 3.147], [-7.553, 6.231, 3.147], [-3.777, 5.341, 3.147], [-2.518, 6.231, 3.147], [-6.294, 5.341, 3.147], [-5.036, 6.231, 3.147], [-1.259, 5.341, 3.147], [-2.518, 2.67, 3.147], [-8.812, 8.902, 3.147], [-7.553, 9.792, 3.147], [-1.259, 1.78, 3.147], [0.0, 2.67, 3.147], [-7.556, 7.12, 4.409], [-8.813, 8.011, 4.403], [1.272, 4.454, 4.407], [-6.29, 4.448, 4.405], [-5.028, 3.561, 4.409], [0.006, 0.0, 4.407], [-1.256, 4.45, 4.408], [0.01, 3.567, 4.409], [-3.768, 4.446, 4.406], [-2.511, 3.561, 4.403], [-6.294, 8.007, 4.41], [-5.033, 7.12, 4.41], [-7.553, 6.216, 5.674], [-1.248, 1.798, 5.671], [-3.767, 5.353, 5.668], [-7.551, 9.781, 5.669], [0.009, 2.664, 5.676], [-6.288, 5.357, 5.672], [-2.513, 2.656, 5.665], [-8.815, 8.915, 5.671], [-2.505, 6.217, 5.674], [-1.253, 5.351, 5.677], [-6.292, 8.909, 5.681], [-5.03, 6.222, 5.684], [0.006, 3.615, 6.863], [-1.251, 4.392, 6.86], [-3.757, 7.983, 6.877], [-7.553, 7.139, 6.886], [-6.304, 7.96, 6.894], [-5.006, 7.168, 6.897], [-5.036, 3.588, 6.896], [-8.795, 7.972, 6.892], [-3.757, 4.432, 6.9], [1.244, 4.441, 6.901], [-0.012, 0.018, 6.906], [-2.491, 3.568, 6.907], [-7.61, 9.107, 8.352], [-3.669, 5.982, 8.36], [-1.85, 2.168, 8.445], [-3.933, 3.545, 8.642], [0.242, 0.846, 8.667], [-7.83, 6.487, 8.682], [-5.974, 5.027, 8.682], [-1.571, 4.699, 8.705], [0.342, 3.25, 8.704], [-5.638, 7.529, 8.714], [-3.078, 4.782, 10.604], [1.248, 4.453, 10.609], [-6.824, 10.129, 10.62], [-5.059, 6.2, 10.622], [-2.827, 7.238, 10.611], [1.01, 1.956, 10.631], [-0.77, 5.861, 10.624], [-7.076, 7.678, 10.648], [-1.053, 3.348, 10.656], [-4.814, 8.721, 10.692], [-0.206, 4.535, 12.598], [-0.456, 2.04, 12.605], [-2.234, 5.943, 12.59], [-2.486, 3.464, 12.598], [-4.235, 7.378, 12.62], [-4.504, 4.878, 12.596], [-6.256, 8.819, 12.624], [-6.494, 6.33, 12.622], [1.805, 3.116, 12.607], [-8.521, 7.739, 12.613], [-1.656, 4.627, 14.569], [-1.903, 2.139, 14.572], [-3.669, 6.05, 14.573], [-3.925, 3.555, 14.567], [-5.675, 7.494, 14.596], [-5.93, 4.999, 14.59], [-7.697, 8.91, 14.589], [-7.944, 6.421, 14.592], [0.362, 3.209, 14.577], [0.11, 0.718, 14.584], [-3.105, 4.719, 16.54], [-0.826, 5.791, 16.536], [-5.095, 6.172, 16.566], [-2.847, 7.233, 16.544], [-7.115, 7.584, 16.562], [-4.849, 8.665, 16.573], [0.927, 1.888, 16.556], [-6.875, 10.074, 16.562], [-1.078, 3.309, 16.548], [1.185, 4.372, 16.554]]}, "structure_relaxed_in_r2scan": {"lattice_angstrom": [[2.518, 3.561, 0.0], [-10.071, 7.121, 0.0], [0.544, -2.285, 29.216]], "species": ["Ni", "Ni", "Ni", "Ni", "Ni", "Ni", "Ni", "Ni", "Ni", "Ni", "Ni", "Ni", "Ni", "Ni", "Ni", "Ni", "Ni", "Ni", "Ni", "Ni", "C", "C", "C", "C", "C", "C", "C", "C", "C", "C", "C", "C", "C", "C", "C", "C", "C", "C", "C", "C", "C", "C", "C", "C", "C", "C", "C", "C", "C", "C", "C", "C", "C", "C", "C", "C", "C", "C", "C", "C", "C", "C", "C", "C", "C", "C", "C", "C", "C", "C", "C", "C", "C", "C", "C", "C", "C", "C", "C", "C", "C", "C", "C", "C", "C", "C", "C", "C", "C", "C", "C", "C", "C", "C", "C", "C", "C", "C", "C", "C", "C", "C", "C", "C", "C", "C", "C", "C", "C", "C", "C", "C", "C", "C", "C", "C", "C", "C", "C", "C", "C", "C", "C", "C", "C", "C", "C", "C", "C", "C", "C", "C", "C", "C", "C", "C", "C", "C", "C", "C", "C", "C", "C", "C", "C", "C", "C", "C", "C", "C", "C", "C", "C", "C", "C", "C", "C", "C", "C", "C", "C", "C", "C", "C", "Ni", "Ni", "Ni", "Ni", "Ni", "Ni", "Ni", "Ni", "Ni", "Ni", "Ni", "Ni", "Ni", "Ni", "Ni", "Ni", "Ni", "Ni", "Ni", "Ni", "Ni", "Ni", "Ni", "Ni", "Ni", "Ni", "Ni", "Ni", "Ni", "Ni", "Ni", "Ni", "Ni", "Ni", "Ni", "Ni", "Ni", "Ni", "Ni", "Ni", "Ni", "Ni", "Ni", "Ni", "Ni", "Ni", "Ni", "Ni", "Ni", "Ni"], "cartesian_positions_angstrom": [[-5.306, 4.644, -10.673], [0.999, 2.892, -10.66], [-9.357, 7.495, -10.628], [-3.037, 5.694, -10.631], [-7.05, 8.578, -10.618], [-1.061, 4.286, -10.632], [-3.293, 3.234, -10.623], [-5.064, 7.155, -10.614], [-1.291, 1.789, -10.618], [-7.304, 6.113, -10.606], [-8.531, 8.665, -8.707], [-4.48, 5.836, -8.682], [-0.387, 2.992, -8.69], [-0.258, 5.408, -8.656], [-6.661, 4.762, -8.657], [-2.268, 6.878, -8.653], [-8.713, 6.258, -8.621], [1.814, 4.078, -8.464], [-6.466, 7.363, -8.428], [-2.485, 4.284, -8.433], [-2.505, 2.632, -6.88], [-7.55, 6.188, -6.876], [-6.308, 8.921, -6.883], [-1.24, 1.794, -6.877], [-7.564, 9.773, -6.878], [-3.761, 5.382, -6.862], [-1.267, 5.384, -6.87], [-6.307, 5.363, -6.854], [-5.046, 6.162, -6.85], [-2.513, 6.204, -6.854], [1.261, 1.838, -6.84], [-0.003, 2.624, -6.843], [-5.044, 7.128, -5.68], [-6.296, 7.997, -5.673], [-7.55, 7.126, -5.673], [-8.803, 7.99, -5.674], [-1.258, 4.438, -5.675], [-3.774, 4.427, -5.676], [-3.787, 7.984, -5.667], [-2.511, 3.571, -5.678], [-0.005, 3.576, -5.664], [0.0, 0.018, -5.666], [1.255, 4.435, -5.661], [-5.036, 3.578, -5.664], [-5.033, 6.227, -4.407], [-6.292, 8.898, -4.408], [-1.269, 1.785, -4.403], [-7.552, 6.226, -4.405], [-3.776, 5.338, -4.41], [-1.26, 5.34, -4.406], [1.26, 1.783, -4.41], [-7.546, 9.788, -4.405], [-2.526, 2.671, -4.408], [-6.291, 5.338, -4.408], [-2.518, 6.227, -4.402], [-0.005, 2.664, -4.401], [-7.553, 7.121, -3.147], [-6.294, 8.011, -3.147], [-2.518, 7.121, -3.147], [-3.777, 4.451, -3.147], [-5.036, 7.121, -3.147], [-3.777, 8.011, -3.147], [-2.518, 3.561, -3.147], [-1.259, 4.451, -3.147], [-7.553, 10.682, -3.147], [-8.812, 8.011, -3.147], [0.0, 3.561, -3.147], [-1.259, 0.89, -3.147], [-6.294, 8.902, -1.888], [-7.553, 6.231, -1.888], [-3.777, 5.341, -1.888], [-2.518, 6.231, -1.888], [-6.294, 5.341, -1.888], [-5.036, 6.231, -1.888], [-1.259, 5.341, -1.888], [-2.518, 2.67, -1.888], [-8.812, 8.902, -1.888], [-7.553, 9.792, -1.888], [-1.259, 1.78, -1.888], [0.0, 2.67, -1.888], [-7.553, 7.121, -0.629], [-6.294, 8.011, -0.629], [-2.518, 7.121, -0.629], [-3.777, 4.451, -0.629], [-5.036, 7.121, -0.629], [-3.777, 8.011, -0.629], [-2.518, 3.561, -0.629], [-1.259, 4.451, -0.629], [-7.553, 10.682, -0.629], [-8.812, 8.011, -0.629], [0.0, 3.561, -0.629], [1.259, 4.451, -0.629], [-6.294, 8.902, 0.629], [-7.553, 6.231, 0.629], [-3.777, 5.341, 0.629], [-2.518, 6.231, 0.629], [-6.294, 5.341, 0.629], [-5.036, 6.231, 0.629], [-1.259, 5.341, 0.629], [-2.518, 2.67, 0.629], [-8.812, 8.902, 0.629], [-7.553, 9.792, 0.629], [-1.259, 1.78, 0.629], [0.0, 2.67, 0.629], [-7.553, 7.121, 1.888], [-6.294, 8.011, 1.888], [-2.518, 7.121, 1.888], [-3.777, 4.451, 1.888], [-5.036, 7.121, 1.888], [-3.777, 8.011, 1.888], [-2.518, 3.561, 1.888], [-1.259, 4.451, 1.888], [-7.553, 10.682, 1.888], [-8.812, 8.011, 1.888], [0.0, 3.561, 1.888], [1.259, 4.451, 1.888], [-6.294, 8.902, 3.147], [-7.553, 6.231, 3.147], [-3.777, 5.341, 3.147], [-2.518, 6.231, 3.147], [-6.294, 5.341, 3.147], [-5.036, 6.231, 3.147], [-1.259, 5.341, 3.147], [-2.518, 2.67, 3.147], [-8.812, 8.902, 3.147], [-7.553, 9.792, 3.147], [-1.259, 1.78, 3.147], [0.0, 2.67, 3.147], [-7.555, 7.121, 4.406], [-8.814, 8.01, 4.406], [1.268, 4.452, 4.407], [-6.299, 4.449, 4.401], [-5.036, 3.568, 4.402], [0.003, -0.002, 4.408], [-1.259, 4.453, 4.409], [0.004, 3.568, 4.403], [-3.778, 4.452, 4.405], [-2.52, 3.568, 4.402], [-6.293, 8.007, 4.409], [-5.035, 7.116, 4.413], [-7.559, 6.201, 5.664], [-1.262, 1.804, 5.665], [-3.778, 5.353, 5.669], [-7.561, 9.78, 5.678], [0.003, 2.657, 5.668], [-6.292, 5.353, 5.665], [-2.526, 2.659, 5.664], [-8.816, 8.915, 5.673], [-2.524, 6.223, 5.666], [-1.27, 5.363, 5.674], [-6.305, 8.914, 5.68], [-5.038, 6.212, 5.684], [-0.0, 3.611, 6.845], [-1.262, 4.4, 6.843], [-3.771, 7.983, 6.856], [-7.567, 7.142, 6.852], [-6.313, 7.956, 6.862], [-5.027, 7.177, 6.856], [-5.044, 3.601, 6.87], [-8.808, 7.972, 6.873], [-3.771, 4.431, 6.883], [1.238, 4.44, 6.876], [-0.017, 0.038, 6.879], [-2.507, 3.584, 6.881], [-7.655, 9.063, 8.441], [-3.674, 5.98, 8.422], [-1.873, 2.165, 8.46], [-3.946, 3.53, 8.625], [0.187, 0.82, 8.652], [-7.853, 6.474, 8.651], [-5.979, 5.029, 8.662], [-1.592, 4.687, 8.704], [0.334, 3.239, 8.698], [-5.644, 7.528, 8.684], [-3.078, 4.773, 10.615], [1.234, 4.443, 10.619], [-6.834, 10.118, 10.619], [-5.063, 6.198, 10.616], [-2.826, 7.238, 10.611], [1.003, 1.942, 10.633], [-0.773, 5.856, 10.627], [-7.09, 7.657, 10.632], [-1.058, 3.34, 10.661], [-4.822, 8.71, 10.676], [-0.207, 4.537, 12.615], [-0.455, 2.04, 12.619], [-2.23, 5.951, 12.608], [-2.482, 3.467, 12.614], [-4.234, 7.377, 12.625], [-4.501, 4.885, 12.615], [-6.255, 8.813, 12.622], [-6.498, 6.319, 12.621], [1.804, 3.115, 12.618], [-8.518, 7.741, 12.626], [-1.65, 4.638, 14.606], [-1.898, 2.148, 14.602], [-3.659, 6.062, 14.601], [-3.913, 3.569, 14.605], [-5.673, 7.495, 14.612], [-5.928, 5.002, 14.616], [-7.688, 8.916, 14.614], [-7.936, 6.426, 14.61], [0.368, 3.219, 14.607], [0.116, 0.724, 14.609], [-3.088, 4.746, 16.597], [-0.814, 5.814, 16.595], [-5.085, 6.18, 16.602], [-2.834, 7.249, 16.593], [-7.105, 7.598, 16.602], [-4.838, 8.674, 16.609], [0.94, 1.904, 16.597], [-6.861, 10.088, 16.601], [-1.068, 3.323, 16.59], [1.198, 4.389, 16.598]]}}], "notes_on_the_results": {"notes": ["the learned potential has no spin; in r²SCAN the moments were started parallel, and some may have turned over; no other start was tried, though another order may lie lower, and the real crystal may be antiferromagnetic or nonmagnetic"]}, "run_times": ["structure search with the learned potential PET-MAD, 7 runs (111 to 257 atoms): 547 to 1,885 s each on 16 vCPUs (AMD EPYC, Intel Xeon).", "r²SCAN relaxation in our DFT code, 2 runs (111 to 214 atoms): 230 to 1,645 s each on 16 vCPUs (Intel Xeon).", "r²SCAN single point in our DFT code (111 atoms): 1,262 s on 16 vCPUs (Intel Xeon).", "r²SCAN single point in our DFT code (214 atoms): 375 s on 16 vCPUs (Intel Xeon).", "r²SCAN relaxation of the bulk contact, strained and unstrained, in our DFT code, 2 runs (1 atoms): 37 to 55 s each on 4 vCPUs (AMD EPYC, Intel Xeon)."]}